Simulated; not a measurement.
{"material": "amorphous SiO₂/largely crystalline HfO₂ with an oxide layer of 75% Ta and 25% Sn", "family": "dipole layers between amorphous silica and largely crystalline hafnia", "design": {"dopant": "Ta", "codopant": "Sn", "share": 25}, "added_cations_1e14_per_cm2": {"Sn": 1.81, "Ta": 5.44}, "method": "Learned potentials made this structure. NEP89 quenched the two films, and PET-MAD relaxed them, and then, with every mass set to 25 u, melted the middle of the stack at 5000 K, held it at 3200 K for 4.5 ps, cooled it to 1400 K in 9 ps and then to 100 K, and relaxed it. r²SCAN at 500 eV (PAW, Γ point, dipole correction) then relaxed it for up to 12 steps, towards 0.12 eV/Å. Atoms tagged 0 stayed where the potentials put them, and those tagged 2 moved as one body. The undoped stacks' and crystalline oxides' values were calculated beforehand in the DFT code, with the same PAW files. A threshold shift is the vacuum step of a blank, which is the same stack with a layer of HfO₂, less this stack's.", "check_against_measurements": "This method missed its check: for six elements, differences between mean shifts were 0.32 V off, where 0.25 was allowed and predicting no change gives 0.44. That supports a large change's direction, and not its size. The other quantities are unchecked. No measured shift was compared for Sn.", "limits": "There is no silicon channel, gate metal or fixed charge, and the layer was put at the interface by hand. The potentials have no explicit long-range electrostatics. PET-MAD's energies favour large dipoles more than r²SCAN's do, so it probably exaggerates differences between layers. The slab's free faces can set its gap. The melt's height is fixed by an assumed volume for each oxide, which the added thickness mostly repeats.", "note": "This is one small glass. Its step scatters from glass to glass by 0.6 to 1.2 V, depending on the layer, so only the mean of many is a prediction. A state's shares are as the DFT code divides it among the atoms, and another division would give other shares.", "zero_of_the_shifts": "The blank only adds HfO₂ to HfO₂, which should shift nothing, yet its vacuum step lies 0.26 ± 0.05 V from that of the stack with no layer, for an unknown cause. So the zero of these shifts is unsure by about that much, and those from the blank were mostly more negative than the measured ones. This layer's mean shift is negative from the blank and positive from the stack with no layer, so the calculation doesn't show which way it moves a threshold.", "threshold_shift_of_all_cells_V": {"mean": -0.155, "standard_error": 0.073, "cells": 118, "mean_from_the_stack_with_no_layer": 0.145}, "r2SCAN": {"vacuum_step_hafnia_less_silica_eV": -0.464, "slab_gap_eV": 1.498, "highest_filled_state_shares": {"Si": 0.0, "O": 0.95, "Hf": 0.04, "Ta": 0.0, "Sn": 0.0}, "lowest_empty_state_shares": {"Si": 0.02, "O": 0.5, "Hf": 0.0, "Ta": 0.03, "Sn": 0.45}, "threshold_shift_V": -1.938, "largest_force_left_eV_per_angstrom": 0.722, "dopants": {"Sn": {"effective_coordination_number": 4.31, "oxygen_bond_angstrom": 1.985, "share_of_its_oxygens_on_Si": 0.33, "share_of_its_oxygens_on_Hf": 0.33}, "Ta": {"effective_coordination_number": 4.68, "oxygen_bond_angstrom": 1.912, "share_of_its_oxygens_on_Si": 0.14, "share_of_its_oxygens_on_Hf": 0.72}}, "Si_O_Si_bridges": 44, "oxygens_on_one_Si": 8, "O_O_bonds": 0}, "structure_from_the_learned_potentials": {"cell_angstrom": [10.5, 10.5, 30.0], "elements": "Si O O O O O Si Si Si O O Si O O O O Si O Si O O Si Si O O O Si O O Si O O Si Si O Si O Si O O Si Si Si O O O O O Si O O O O O O O O O Si O O O Si O Si O Si O O O Si O Hf Hf Hf O O O O O O O O O O O O Hf Hf Hf O O Hf Hf Hf O Hf Hf O Hf Hf O O O O O Hf O O O Hf Hf O Hf O O O Hf O Hf O O O O O O O O Hf O O O O O O Hf Hf Hf O Hf O O O O O O O O Ta O O O Ta O O O O Sn O Ta O O Sn O O Ta O O Ta O Ta", "tags": "111000101110100101011000000101000111100011001001010100101011011010010101222211222112211111121122212121211122111121112212211112222212212122211122111111111111111111111111111", "positions_angstrom": [[1.37, 5.696, 12.729], [9.077, 5.277, 9.942], [4.26, 10.169, 9.918], [1.648, 9.165, 5.724], [3.771, 7.743, 5.347], [7.476, 1.032, 5.988], [4.186, 7.012, 12.697], [8.667, 5.42, 8.401], [9.037, 6.198, 11.291], [8.321, 10.369, 11.388], [6.405, 3.826, 11.006], [5.131, 8.196, 6.134], [0.488, 0.053, 12.853], [7.151, 5.95, 8.281], [3.136, 3.356, 7.29], [8.693, 7.73, 10.904], [9.757, 3.975, 6.378], [7.852, 5.597, 12.206], [4.71, 3.02, 7.262], [3.995, 3.008, 11.139], [2.014, 4.006, 9.645], [0.182, 9.459, 6.34], [2.316, 7.725, 6.043], [6.136, 0.165, 8.01], [9.752, 8.157, 6.003], [8.655, 4.036, 7.567], [6.038, 0.501, 6.45], [2.102, 9.617, 11.114], [9.465, 2.635, 5.573], [2.401, 3.267, 11.085], [4.958, 1.707, 6.324], [1.26, 6.576, 5.624], [10.224, 6.617, 6.188], [3.56, 9.034, 10.837], [5.204, 6.084, 11.797], [5.397, 2.728, 10.391], [0.599, 9.112, 15.115], [5.891, 5.716, 7.292], [1.317, 1.88, 8.591], [0.708, 3.971, 7.095], [5.833, 10.425, 9.593], [6.344, 4.975, 12.191], [0.189, 0.71, 8.75], [9.818, 6.382, 7.76], [8.822, 10.099, 14.064], [0.458, 9.828, 7.916], [9.933, 0.17, 5.625], [6.126, 1.272, 10.507], [9.016, 1.282, 6.341], [1.802, 1.809, 11.396], [6.062, 6.858, 6.118], [0.016, 0.386, 10.281], [9.345, 1.273, 7.962], [4.539, 5.926, 8.183], [3.492, 7.658, 9.971], [2.402, 7.455, 7.653], [4.281, 8.574, 12.202], [9.585, 5.311, 5.45], [1.14, 0.35, 11.444], [2.615, 6.666, 12.412], [4.741, 8.423, 7.704], [6.995, 8.574, 12.756], [10.406, 10.336, 14.346], [5.104, 2.772, 8.806], [7.666, 8.93, 11.328], [5.697, 9.625, 5.627], [1.774, 3.389, 8.161], [1.834, 4.22, 12.235], [5.662, 4.224, 6.692], [9.322, 2.314, 17.079], [3.788, 7.325, 8.46], [6.582, 9.088, 10.1], [4.367, 4.566, 24.214], [7.867, 9.818, 24.232], [6.117, 1.901, 23.117], [7.867, 0.786, 22.839], [2.582, 2.506, 21.005], [1.246, 5.165, 20.103], [6.119, 8.524, 24.601], [4.368, 3.312, 22.629], [7.871, 8.567, 22.646], [4.934, 9.827, 18.436], [2.843, 8.52, 16.51], [6.115, 5.713, 24.646], [6.114, 0.467, 24.653], [7.526, 7.048, 14.959], [6.016, 10.041, 20.648], [0.659, 5.32, 16.151], [4.303, 3.29, 20.465], [8.258, 3.839, 17.565], [9.254, 6.973, 20.986], [4.367, 0.785, 22.832], [0.677, 3.271, 20.355], [7.911, 2.861, 20.462], [4.367, 9.82, 24.228], [0.867, 0.786, 22.832], [0.867, 4.567, 24.219], [5.995, 0.994, 18.93], [4.369, 8.565, 22.645], [5.578, 5.488, 15.361], [7.866, 4.565, 24.217], [5.946, 2.124, 20.956], [2.617, 0.47, 24.65], [9.332, 3.886, 19.4], [6.18, 7.356, 20.968], [1.132, 2.328, 18.724], [2.619, 7.155, 23.126], [9.614, 3.274, 24.592], [9.689, 2.108, 21.123], [6.727, 1.114, 13.898], [3.314, 2.874, 16.915], [1.204, 9.057, 20.601], [9.62, 8.526, 24.602], [8.024, 9.473, 20.488], [6.939, 4.706, 20.681], [9.932, 9.842, 20.708], [7.868, 6.041, 22.834], [9.616, 1.904, 23.121], [10.32, 7.258, 16.823], [9.619, 7.157, 23.127], [2.619, 5.714, 24.647], [2.02, 5.922, 17.506], [7.903, 0.796, 19.604], [4.292, 2.311, 18.675], [2.87, 10.051, 20.538], [2.618, 3.274, 24.584], [0.862, 3.313, 22.635], [9.618, 0.469, 24.653], [2.617, 1.903, 23.115], [7.867, 3.314, 22.632], [2.625, 7.421, 21.011], [9.617, 5.714, 24.647], [0.869, 6.038, 22.833], [6.428, 1.022, 16.909], [0.868, 8.564, 22.645], [8.212, 7.174, 16.945], [0.867, 9.82, 24.228], [6.118, 7.156, 23.125], [6.116, 3.272, 24.586], [4.447, 8.833, 20.383], [0.122, 1.197, 15.139], [5.952, 6.881, 16.877], [4.368, 6.039, 22.828], [2.617, 8.526, 24.599], [1.08, 5.694, 14.307], [4.553, 6.778, 14.24], [8.119, 9.06, 16.379], [6.869, 2.944, 18.696], [6.169, 2.028, 15.414], [10.498, 6.123, 11.97], [7.863, 8.149, 19.001], [2.419, 1.117, 16.684], [7.649, 6.364, 20.201], [5.561, 9.265, 15.355], [7.787, 5.751, 18.392], [5.999, 4.391, 13.642], [4.053, 7.542, 18.842], [8.379, 1.428, 12.616], [9.187, 5.164, 16.309], [2.526, 6.275, 19.269], [1.372, 3.467, 16.403], [3.9, 5.01, 19.651], [4.738, 8.452, 17.034], [4.366, 2.181, 15.331], [1.301, 8.044, 18.882], [0.588, 1.561, 17.017], [4.119, 4.614, 16.254], [6.82, 3.75, 16.011], [7.261, 8.918, 14.661], [0.299, 10.244, 17.67], [1.06, 8.696, 16.95]]}, "structure_after_r2SCAN": {"cell_angstrom": [10.5, 10.5, 30.0], "elements": "Si O O O O O Si Si Si O O Si O O O O Si O Si O O Si Si O O O Si O O Si O O Si Si O Si O Si O O Si Si Si O O O O O Si O O O O O O O O O Si O O O Si O Si O Si O O O Si O Hf Hf Hf O O O O O O O O O O O O Hf Hf Hf O O Hf Hf Hf O Hf Hf O Hf Hf O O O O O Hf O O O Hf Hf O Hf O O O Hf O Hf O O O O O O O O Hf O O O O O O Hf Hf Hf O Hf O O O O O O O O Ta O O O Ta O O O O Sn O Ta O O Sn O O Ta O O Ta O Ta", "tags": "111000101110100101011000000101000111100011001001010100101011011010010101222211222112211111121122212121211122111121112212211112222212212122211122111111111111111111111111111", "positions_angstrom": [[1.411, 5.741, 12.755], [9.092, 5.236, 9.944], [4.156, 10.163, 9.913], [1.648, 9.165, 5.724], [3.771, 7.743, 5.347], [7.476, 1.032, 5.988], [4.281, 6.986, 12.728], [8.667, 5.42, 8.401], [9.067, 6.112, 11.311], [8.417, 10.317, 10.943], [6.433, 3.753, 11.077], [5.131, 8.196, 6.134], [0.163, 0.285, 12.803], [7.151, 5.95, 8.281], [3.136, 3.356, 7.29], [8.569, 7.619, 10.909], [9.757, 3.975, 6.378], [7.937, 5.485, 12.275], [4.71, 3.02, 7.262], [4.0, 3.035, 11.138], [2.007, 4.017, 9.647], [0.182, 9.459, 6.34], [2.316, 7.725, 6.043], [6.136, 0.165, 8.01], [9.752, 8.157, 6.003], [8.655, 4.036, 7.567], [6.038, 0.501, 6.45], [2.158, 9.658, 11.459], [9.465, 2.635, 5.573], [2.412, 3.316, 11.09], [4.958, 1.707, 6.324], [1.26, 6.576, 5.624], [10.224, 6.617, 6.188], [3.541, 9.019, 10.898], [5.318, 6.041, 11.86], [5.399, 2.715, 10.396], [0.867, 9.268, 15.112], [5.891, 5.716, 7.292], [1.317, 1.88, 8.591], [0.708, 3.971, 7.095], [5.727, 10.413, 9.558], [6.41, 4.885, 12.279], [0.189, 0.71, 8.75], [9.818, 6.382, 7.76], [8.953, 10.116, 14.36], [0.458, 9.828, 7.916], [9.933, 0.17, 5.625], [6.055, 1.214, 10.521], [9.016, 1.282, 6.341], [1.801, 1.86, 11.44], [6.062, 6.858, 6.118], [0.14, 0.322, 10.274], [9.345, 1.273, 7.962], [4.539, 5.926, 8.183], [3.422, 7.687, 9.97], [2.402, 7.455, 7.653], [4.419, 8.528, 12.164], [9.585, 5.311, 5.45], [1.163, 0.411, 11.499], [2.703, 6.666, 12.452], [4.741, 8.423, 7.704], [7.218, 9.09, 12.781], [10.596, 10.49, 14.497], [5.104, 2.772, 8.806], [7.621, 8.879, 11.176], [5.697, 9.625, 5.627], [1.774, 3.389, 8.161], [1.839, 4.261, 12.242], [5.662, 4.224, 6.692], [9.461, 2.394, 17.09], [3.788, 7.325, 8.46], [6.448, 9.035, 10.076], [4.511, 4.651, 24.326], [8.011, 9.904, 24.344], [6.26, 1.987, 23.23], [8.011, 0.872, 22.952], [2.734, 2.585, 21.088], [1.354, 5.255, 20.229], [6.262, 8.61, 24.714], [4.512, 3.398, 22.742], [8.014, 8.653, 22.759], [5.112, 9.936, 18.44], [2.981, 8.549, 16.549], [6.258, 5.799, 24.759], [6.257, 0.553, 24.766], [7.671, 7.003, 15.004], [6.145, 10.118, 20.694], [0.82, 5.439, 16.221], [4.46, 3.36, 20.577], [8.451, 3.911, 17.742], [9.412, 7.06, 21.096], [4.511, 0.871, 22.944], [0.85, 3.348, 20.493], [8.059, 2.905, 20.604], [4.51, 9.906, 24.341], [1.01, 0.872, 22.945], [1.01, 4.653, 24.332], [6.179, 1.075, 18.98], [4.513, 8.651, 22.758], [5.656, 5.555, 15.478], [8.009, 4.651, 24.33], [6.093, 2.187, 21.04], [2.76, 0.556, 24.762], [9.484, 3.964, 19.523], [6.351, 7.453, 21.058], [1.329, 2.5, 18.758], [2.762, 7.241, 23.239], [9.757, 3.359, 24.705], [9.855, 2.188, 21.222], [7.085, 1.593, 13.693], [3.479, 2.946, 17.015], [1.321, 9.122, 20.73], [9.764, 8.612, 24.715], [8.162, 9.518, 20.614], [7.064, 4.759, 20.818], [10.061, 9.924, 20.789], [8.011, 6.127, 22.946], [9.76, 1.99, 23.234], [10.447, 7.438, 16.8], [9.762, 7.242, 23.24], [2.762, 5.8, 24.759], [2.106, 6.029, 17.626], [8.052, 0.855, 19.716], [4.476, 2.394, 18.756], [2.985, 10.12, 20.625], [2.762, 3.36, 24.697], [1.006, 3.399, 22.748], [9.762, 0.555, 24.766], [2.761, 1.988, 23.228], [8.01, 3.4, 22.744], [2.748, 7.491, 21.1], [9.76, 5.8, 24.76], [1.012, 6.124, 22.946], [6.69, 1.223, 16.851], [1.011, 8.65, 22.758], [8.374, 7.194, 17.167], [1.011, 9.906, 24.34], [6.261, 7.242, 23.238], [6.259, 3.358, 24.699], [4.571, 8.927, 20.515], [0.309, 1.405, 15.12], [6.095, 6.962, 16.947], [4.512, 6.124, 22.941], [2.761, 8.612, 24.712], [1.104, 5.757, 14.321], [4.701, 6.827, 14.261], [8.133, 9.08, 16.499], [7.054, 2.995, 18.799], [6.43, 2.293, 15.418], [10.549, 6.185, 11.952], [8.08, 8.196, 19.084], [2.572, 1.24, 16.693], [7.794, 6.404, 20.365], [5.631, 9.256, 15.407], [7.844, 5.798, 18.537], [6.076, 4.353, 13.761], [4.186, 7.637, 18.958], [8.305, 0.541, 12.7], [9.368, 5.293, 16.53], [2.65, 6.339, 19.398], [1.533, 3.591, 16.438], [4.01, 5.068, 19.73], [4.834, 8.489, 17.165], [4.636, 2.327, 15.42], [1.43, 8.184, 18.943], [0.746, 1.731, 17.096], [4.183, 4.732, 16.349], [6.956, 3.954, 16.173], [7.325, 8.81, 14.861], [0.432, 10.39, 17.649], [1.225, 8.801, 17.066]]}, "run_times": ["melt and quench of 2 cells with the learned potential PET-MAD, 64 runs (171 atoms): 2,475 to 5,397 s each on 4 vCPUs (AMD EPYC, Intel Xeon).", "r²SCAN relaxation, 128 runs (171 atoms): 139 to 2,448 s each on 16 vCPUs (AMD EPYC, Intel Xeon).", "HSE06 single point, 4 runs (171 atoms): 484 to 1,053 s each on 16 vCPUs (AMD EPYC, Intel Xeon)."]}